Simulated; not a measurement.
{"formula": "YBiO3", "space_group": "R3c", "property": "point defect", "of": {"defect": "Y vacancy"}, "method": {"name": "HSE06 supercell at one k-point, with the atoms held where r²SCAN left them after a search in PBEsol, and corrected for its size", "program": "VASP 6.6.1, with our DFT code for the band gap and the permittivities, and pydefect 0.10.1 for the correction"}, "notes": ["Charges from +3 to −3 were calculated, in a supercell of 60 atoms whose images lie 10.5 Å apart. There, at one mean-value k-point, away from Γ, VASP relaxed 36 defect structures with PBEsol, and then, with r²SCAN, the best at each charge that the defect held. A relaxation stops, often at its first step in the second functional, once it is predicted to gain under 4 meV more in the first or 8 meV in the second, and that gain is counted. One that runs out of steps may have up to 50 meV left. The size correction (after Kumagai and Oba) uses a static permittivity of 21 to 26 by axis.", "At a charge of −1 or above, the vacancy's holes can bond the anions around it in many ways. So further starting structures brought those anions together, or moved one towards the empty site. The most promising new structures, if any, were also relaxed in r²SCAN, and count where it finds them clearly lower. A still lower one isn't ruled out.", "In such a compound of Bi, HSE06's gap may be too wide as well as too narrow, and the levels' depths err with it.", "The remaining notes are on the crystal's structure and ground state.", "With spin–orbit coupling a gap in r²SCAN is usually too narrow, so it needn't be nearer the real one than the gap without."], "caution": "Some of these results are doubtful; see the notes after them.", "structure": {"cell": {"a": 6.055, "c": 15.025}, "sites": [["Y", "6a", 0, 0, 0], ["Bi", "6a", 0, 0, 0.2119], ["O", "18b", 0.0464, 0.2907, 0.1118]], "relaxed_in": "r²SCAN", "starting_structure": "a calculated one from the Materials Project"}, "values": {"host_band_gap_eV": 4.3, "stable_charges": null, "transition_levels": [{"charges": "+2/+1", "above_valence_band_eV": null, "below_conduction_band_eV": null}, {"charges": "+1/-1", "above_valence_band_eV": null, "below_conduction_band_eV": null}, {"charges": "-1/-3", "above_valence_band_eV": null, "below_conduction_band_eV": null}]}, "ground_state": {"method": "r²SCAN", "program": "our DFT code", "energy_above_hull_meV_per_atom": 65, "magnetic_order": "none"}, "notes_on_the_results": {"notes": ["VASP then ran HSE06 on six of the defect's structures and on the perfect cell, with the atoms held. Those are the states that were stable in r²SCAN or might become so, and the hybrid hasn't tested any other charge. The valence-band top is the perfect cell's highest level, moved by r²SCAN's step from its k-point to the true top, and the gap of 4.3 eV is HSE06's by our DFT code. These values leave out spin–orbit coupling, which narrows the ground state's gap by 0.46 eV.", "The study in r²SCAN has these doubts. At a charge of +1, but for the move of the valence-band top to HSE06's, holes are bound hardly more deeply than in the perfect crystal, if at all, and may lie on the host. So that charge isn't counted. With the Fermi level at the valence-band top, Bi on Y's site and a distant vacancy of Bi together cost 2.9 eV less, so there this vacancy may turn into such a pair. Whether a charge more positive than −2 is stable isn't known, since that turns on an energy that this method can't give. The hybrid ran only on its structures, so a level beside a charge of +1 isn't settled here either.", "As the Fermi level rises through the gap, the defect's charge seems to go from +2 to +1, then −1, then −3. (+2/+1) isn't settled, and came out 0.85 eV above the valence-band top and 3.45 eV below the conduction-band bottom. (+1/−1) isn't settled, and came out 1.01 eV above the valence-band top and 3.29 eV below the conduction-band bottom. It takes more than one electron at once (negative U), and there the charge 0 lies 0.12 eV higher. (−1/−3) isn't settled: at a charge of −2, the search for a trapped hole found only one that has at most a quarter of its orbital on any one atom, and whose depth this method can't give. Such a carrier can still be a small polaron that one atom shares with its neighbours. By r²SCAN or r²SCAN+rVV10, with the self-interaction taken out, most that we examined had over two thirds of their orbital on seven atoms. Whatever that state's energy, the charges −1 and −3 cross 1.36 eV above the valence-band top and 2.94 eV below the conduction-band bottom. The charge of −1 may not be stable at all, since the state at a charge of −2 may lie lower.", "Counting from the valence-band top, the study from r²SCAN's energies, in the same gap, has (+2/+1) at 1.04 eV; (+1/−1) at 1.15 eV; (−1/−3) unsettled at 1.48 eV. Not all of that study's levels are settled.", "At a charge of −3, its 6 nearest O (at first 2.22 to 2.35 Å away) move about 0.2 Å outwards. At a charge of −1, its 6 nearest O (at first 2.22 to 2.35 Å away) move by 0.1 to 0.6 Å outwards. At a charge of +1, its 6 nearest O (at first 2.22 to 2.35 Å away) move by 0.1 to 0.6 Å outwards. At a charge of +2, with one unpaired electron and 78% of the atoms' spin on four O and one Bi, its 6 nearest O (at first 2.22 to 2.35 Å away) move by 0.1 to 0.6 Å outwards.", "The remaining notes are on the crystal's structure and ground state.", "Another structure of this formula, one built by analogy in space group C2/c, lies 14 meV per atom below the crystal.", "Without spin–orbit coupling, a wide gap in r²SCAN of an oxide of Bi is typically within about 10% of the measured edge of absorption."], "on_the_method": {"known_error": "This sort of defect wasn't checked systematically, but donors' levels deeper than 0.1 eV were 0.3 eV from measured ones on average, and anion vacancies' 0.5 eV."}}, "run_times": {"this_property": ["Our DFT code, r²SCAN single point (10 atoms, 4×4×4 k-mesh): 9 s on 4 vCPUs (Intel Xeon Platinum 8488C).", "Our DFT code, HSE06 single point with band energies (10 atoms, 3×3×3 k-mesh, bands at 4 k-points): 24 s on 16 vCPUs (AMD EPYC).", "Our DFT code, r²SCAN single point with band energies (10 atoms, 5×5×5 k-mesh, bands at 4 k-points): 8 s on 4 vCPUs (AMD EPYC).", "Our DFT code, r²SCAN DFPT Γ-point phonons, permittivity and Born charges with their ground state (10 atoms, 4×4×4 k-mesh, further k-points of its own for the field's response): 20 s on 16 vCPUs (AMD EPYC).", "pydefect, finite-size charge corrections, 52 runs: 2 to 3 s each on 4 vCPUs, summing to 1.8 min.", "Its runs, timed or not, include those on the perfect crystal, and the semilocal search for the defect's structures."]}}